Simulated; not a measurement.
{"formula": "RbPbPO4", "space_group": "P2_1/m", "property": "Bader charges", "method": {"name": "r²SCAN, with Bader's analysis of the density", "program": "our DFT code", "known_error": "In our tests on over 100 crystals, our DFT code's and VASP's mean charges of an element differed by 0.01 e in the median, and by about 0.3 e at most, in perchlorates, where our DFT code's match a calculation with all the electrons."}, "notes": ["Sites are numbered by element in the order of the structure's list, and are given only where an element's atoms differ by 0.05 e or more.", "A Bader charge is not an oxidation state: in a salt it's usually smaller, and in an alloy it also counts how the atoms share the space.", "Our own script averages the atoms' charges, and gives any maximum of the density on a bond between two like atoms of a non-metal or metalloid to those atoms.", "The values leave out spin–orbit coupling.", "The remaining notes are on the crystal's structure and ground state.", "The gap in r²SCAN is typically 20 to 30% too narrow, by our tests.", "With spin–orbit coupling a gap in r²SCAN is usually too narrow, so it needn't be nearer the real one than the gap without."], "caution": "The crystal's structure or ground state is in some doubt; see the notes after the results.", "values": {"mean_charges_e": {"Rb": 0.89, "Pb": 1.42, "P": 3.84, "O": -1.54}, "charges_of_unlike_sites_e": {"O1": -1.52, "O2": -1.57, "O3": -1.53}, "mean_basin_volumes_Å3": {"Rb": 26.5, "Pb": 24.9, "P": 2.9, "O": 17.2}}, "structure": {"cell": {"a": 6.166, "b": 5.721, "c": 7.797, "beta": 111.84}, "sites": [["Rb", "2e", 0.1927, 0.25, 0.4584], ["Pb", "2e", 0.2898, 0.25, 1.0049], ["P", "2e", 0.7602, 0.25, 0.8023], ["O", "2e", 0.9161, 0.25, 0.0137], ["O", "2e", 0.9202, 0.25, 0.6918], ["O", "4f", 0.3978, 0.5302, 0.2409]], "relaxed_in": "r²SCAN", "starting_structure": "a calculated one from the Alexandria database"}, "ground_state": {"method": "r²SCAN", "program": "our DFT code", "energy_above_hull_meV_per_atom": 19, "magnetic_order": "none"}, "notes_on_the_results": {"notes": ["The basins leave out 4% of the cell, where the density is under 0.001 electrons per bohr³.", "The remaining notes are on the crystal's structure and ground state.", "The crystal lies 19 meV per atom above another structure of this formula, one built by analogy with a form of RbBaPO₄, in space group Pnma."]}, "run_times": {"this_property": ["Our DFT code, r²SCAN single point with Bader charges (14 atoms, 160 k-points): 67 s on 4 vCPUs (Intel Xeon)."]}}